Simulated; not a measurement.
{"formula": "Zr4PdN2", "space_group": "Cmcm", "property": "relaxed structure and formation energy", "method": {"name": "r²SCAN", "program": "dft", "known_error": "On compounds other than oxides and halides in our tests, it missed measured formation enthalpies by 0.06 eV per atom and volumes by 1.6% on average. Its competing phases and elements may have used any of our builds. Put on one zero, their energies agreed within 0.13 meV per atom in nine of ten, but about one magnetic run in fifty ended in another state."}, "notes": ["A learned potential took the relaxation's first steps, and DFT finished it. No distortion of lower symmetry was looked for, except any that an order of spins or orbitals brings, so the crystal may be unstable against one.", "The hull is built from a list of measured and predicted phases of these elements, in the same method. Most of those were relaxed by a learned potential and then loosely by DFT, which in a few left the potential's cell as it was.", "In our tests the cohesive energies of 22 transition metals missed by 0.4 eV per atom on average, and a compound carries its elements' errors in proportion.", "The states at the Fermi level are averaged over about 0.1 eV.", "A label such as Zr1 counts that element's sites, in the structure's order.", "Our list of phases has no other structure of this formula, so none was compared."], "structure": {"cell": {"a": 3.333, "b": 11.153, "c": 11.839}, "sites": [["Zr", "4a", 0, 0, 0], ["Zr", "4c", 0, 0.4244, 0.25], ["Zr", "8f", 0, 0.2626, 0.6064], ["Pd", "4c", 0, 0.1123, 0.25], ["N", "8f", 0, 0.3668, 0.0606]], "relaxed_in": "r²SCAN", "before_relaxation": {"source": "a calculated one from the Alexandria database", "space_group": "Cmcm", "cell": {"a": 3.354, "b": 11.204, "c": 11.912}, "sites": [["Zr", "4a", 0, 0, 0], ["Zr", "4c", 0, 0.4233, 0.25], ["Zr", "8f", 0, 0.2627, 0.6057], ["Pd", "4c", 0, 0.1121, 0.25], ["N", "8f", 0, 0.3665, 0.0609]]}}, "values": {"formation_energy_eV_per_atom": -1.35, "energy_above_hull_meV_per_atom": 26, "cohesive_energy_eV_per_atom": 6.56, "band_gap_eV": 0.0, "states_at_fermi_level_per_eV_per_atom": 0.56, "unenhanced_sommerfeld_coefficient_mJ_per_K2_per_mol_of_atoms": 1.32, "density_g_per_cm3": 7.54, "volume_Å3_per_atom": 15.72, "magnetic_order": "none", "dimensions_of_bonding": 3, "is_polar": false, "nearest_neighbours_Å": {"Zr–N": 2.27, "Zr–Pd": 2.68}, "neighbours": {"Zr1": "4 N at 2.35 Å, 12 Zr at 3.19 to 3.50 Å and 2 Pd at 3.21 Å", "Zr2": "2 N at 2.33 Å (148° apart), 2 Pd at 2.68 Å and 10 Zr (4 at 3.16, 2 at 3.33 and 4 at 3.50 Å) [1 more Pd at 3.48 Å]", "Zr3": "3 N (2 at 2.27 and 1 at 2.29 Å), 2 Pd at 2.76 Å and 10 Zr at 3.03 to 3.40 Å", "Pd": "8 Zr (2 at 2.68, 4 at 2.76 and 2 at 3.21 Å)", "N": "6 Zr at 2.27 to 2.35 Å [NZr₆ octahedron, angles 83 to 97°]"}, "shortest_distances_of_other_pairs_Å": {"Pd–Pd": 3.33}, "lowest_mixture_of_other_formulas": [{"formula": "Zr3PdN", "space_group": "Cmcm", "share_of_atoms": 0.714, "formation_energy_eV_per_atom": -1.145, "structure_is_from": "Alexandria"}, {"formula": "ZrN", "space_group": "P6_3/mmc", "share_of_atoms": 0.286, "formation_energy_eV_per_atom": -1.953, "structure_is_from": "our own calculations"}], "energy_above_that_mixture_meV_per_atom": 26}, "notes_on_the_results": {"notes": ["Through its 4 N, Zr1 shares edges with 4 Zr, and corners with 12 Zr (Zr–N–Zr 93 to 176°). Through its 2 N, Zr2 shares corners with 10 Zr (Zr–N–Zr 87 to 166°). Through its 3 N, Zr3 shares edges with 3 Zr, and corners with 9 Zr (Zr–N–Zr 87 to 176°). That count leaves out Pd.", "The formation energy is relative to ω-Zr (lower in r²SCAN than its usual form), fcc Pd (ferromagnetic in r²SCAN, unlike the real metal; the moments lower that metal by about 10 meV per Pd atom) and N₂ molecules.", "The ZrN in the mixture lies 16 meV per atom below a measured form, which is in space group Fm-3m (COD 1538058).", "No lower state came from starting with parallel spins."]}, "run_times": {"relaxation_and_ground_state": ["The learned potential PET-MAD, first guess at the structure, which DFT may not use (14 atoms): 8 s on 4 vCPUs (Intel Xeon).", "r²SCAN single point, 2 runs (14 atoms): 13 s (225 k-points, light settings) and 17 s (48 k-points, spin-polarised) on 4 vCPUs (AMD EPYC).", "r²SCAN single point, 3 runs (14 atoms): from 10 s to 10 s (both of those: 225 k-points, spin-polarised, light settings) on 16 vCPUs (AMD EPYC), summing to 30 s.", "r²SCAN relaxation (14 atoms, 192 k-points, 6 steps): 11 s on 16 vCPUs (AMD EPYC).", "r²SCAN single point with band energies (14 atoms, 192 k-points, bands at 206 k-points): 19 s on 16 vCPUs (AMD EPYC).", "Together these used 19 vCPU-minutes."]}}